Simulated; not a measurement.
{"formula": "Fe6GaGe", "space_group": "P4/mmm", "property": "magnetic moments under pressure", "method": {"name": "r²SCAN, from cells of slightly less and more volume with the shape and atoms relaxed, at 0 K", "program": "dft", "known_error": "In our tests of r²SCAN on three strongly magnetic metals, the net moment's fall with pressure was within 12% of the measured one in two of them, but three times too small in YFe₂, and in 29 crystals whose d ln m/d ln V was 1 or more, another meta-GGA found no magnetic order in half, and typically differed by a factor of two in the rest."}, "notes": ["The remaining notes are on the crystal's structure and ground state.", "r²SCAN puts the magnetic metals Cr, Fe and Co too low in energy beside many of their compounds, so one that has been made can seem unstable, most of all where that element is among its competing phases.", "r²SCAN can give a metal moments that are too large, or that the real one lacks, and can choose the wrong order."], "caution": "Some of these results are doubtful; see the notes after them.", "values": {"log_moment_slope_with_log_volume": 0.71, "hydrostatic_bulk_modulus_GPa": 160}, "structure": {"cell": {"a": 4.249, "c": 5.363}, "sites": [["Fe", "1a", 0, 0, 0], ["Fe", "1d", 0.5, 0.5, 0.5], ["Fe", "4i", 0, 0.5, 0.2471], ["Ga", "1b", 0, 0, 0.5], ["Ge", "1c", 0.5, 0.5, 0]], "relaxed_in": "r²SCAN", "starting_structure": "a calculated one from the Open Quantum Materials Database"}, "ground_state": {"method": "r²SCAN", "program": "dft", "energy_above_hull_meV_per_atom": 49, "magnetic_order": "ferromagnetic"}, "notes_on_the_results": {"notes": ["With 2% less and more volume (steps of 0.02 in ln V), and the shape and atoms relaxed, in the same magnetic order, the pressure changes by +3.37 and −3.04 GPa, which is a bulk modulus of 160 GPa. Each 1% of volume changes a by 0.37% and c by 0.27%.", "The integral of the spin density's size, which is 2.09 μB per atom, changes by −1.42% when squeezed and by +1.42% when stretched, so d ln m/d ln V is 0.71. The net moment changes by −0.197 and +0.207 μB per formula unit.", "In this method a strain lowers the structure's energy, so it is mechanically unstable, and these results are for it with its symmetry kept.", "The remaining notes are on the crystal's structure and ground state.", "The crystal lies 49 meV per atom above another structure of this formula, one built by analogy with a form of Ni₆AlGe, in space group P4/mmm too but with its atoms arranged differently."]}, "run_times": {"this_property": ["r²SCAN relaxation in a fixed cell, 5 runs (8 atoms, 864 k-points, spin-polarised): from 11 s (1 step) to 19 s (3 steps) on 16 vCPUs (AMD EPYC), summing to 80 s."]}}